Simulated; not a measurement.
{"what": "Modifying a surface, as before an etch: added N, on bare Cu(111)", "coverage": "6 N atoms in the cell, which is 9.1 per nm², or 1/2 for each (1×1) cell of the unreconstructed face", "series": "The coverage changes, through 1, 3, 4, 6, 9 and 12 in the cell.", "method": "Plane-wave PAW DFT in our DFT code, with a smooth cutoff centred on 570 eV, a shifted 4×4 mesh, a dipole correction, and Gaussian smearing of 0.2 eV, extrapolated to zero. Slabs and gases were relaxed in r²SCAN+rVV10. RPBE and rev-vdW-DF2 are single points on the r²SCAN+rVV10 structures and lattice, and of those only rev-vdW-DF2 has dispersion. The cell keeps the untreated lattice, so a modified layer can be strained. Energies have no zero-point, thermal or spin–orbit terms, and none is a barrier. Each slab's energy had a search for lower electronic states, spin-polarised ones included. Each gas is the lowest of a few shapes, in each functional's own lowest spin, which needn't be the measured ground state.", "starting_surface": "Cu₆₀, over 65.9 Å². The slab was cut from the bulk crystal, with 5 atomic layers. The lowest 2 are held at the bulk's places.", "search": "Basin hopping with short anneals, on the learned potentials PET-MAD-XS and PET-MAD-S (1.6), which have no spin, tried 9,235 structures, with the added atoms on the surface, in its bonds and beneath it. From the lowest, 200 more were tried on another learned potential. The lowest structures on like materials, at a lower coverage (repeated at other sites) and with other added elements were also tried here, first on a learned potential. The surface's own atoms could move, but none was added or lost. A structure didn't count if a molecule had come off, if two like added atoms had bonded, if one lay among the held atoms, or if it stood over 6 Å above the starting top. DFT calculated 20 of them and relaxed 1, with PET-MAD-S choosing the optimiser's steps. DFT ranked them without spin, apart from the few that had a search for lower states, and then tried 19 of the others again with spin. The lowest in this cell needn't be the real surface's form, nor one that it can reach.", "known_errors": "This kind's check against measurements passed for structures, and missed for energies and levels. In r²SCAN+rVV10, 25 bond lengths of adatoms on metals, Si and Ge were off by a mean 1.3% (0.03 Å), and the commonest site was right in all 30 layers, though for I on Ni(100) the lowest structure was a rebuilt one, and not the measured overlayer. It overbound H, O, Cl and I on metals by a mean 12% of the bond to the free atom (0.41 eV in 14 cases, against a mark of 8%), and by 28% in the four with a halogen. On those 14, rev-vdW-DF2 erred by 12% and RPBE by 5%. They take the lowest calculated coverage, which can be below the measured one. In r²SCAN+rVV10, eight changes of a work function, ionisation energy or electron affinity were off by a mean 38% (0.51 eV, against a mark of 25%), and 11 of 12 measured signs were right. The largest error was 87% (2.6 eV), for O on diamond, where the search found a rebuilt layer that the real surface needn't have. Against nine measured enthalpies of reactions among main-group gases, the bare electronic energies were off by a mean 2% (0.16 eV) in r²SCAN+rVV10, 8% in RPBE, 5% in rev-vdW-DF2 and 2% in HSE06. Against four of tungsten's fluorides, which also lack spin–orbit coupling, r²SCAN+rVV10 overbound by a mean 7% (0.9 eV). Removal energies haven't been checked against measurements, and aren't etch rates. They can jump by several eV between coverages, with how well the hole heals. Of about 1,600 whose remaining atoms another calculation also reached, a fifth were over 10% lower with the rest in its lowest known form. RPBE's removal energies can be far below the others'. In one test each on Si, TiN and HfO₂, relaxing the slabs in RPBE at its own volume raised them by 1, 5 and 19% (up to 0.65 eV), which closed under a fifth of that difference. A second search, twice as hard and from another seed, ended over 0.05 eV a cell above or below the first in 3 of 78 plain overlayers, and in 33 of 76 rebuilt layers. Those 33 differed by a median 3% of the mean reaction energy (0.04 eV), and four by over 10%. On the same structures and one k-point, VASP differed from our DFT code by a mean 0.7% in both 173 reaction energies (0.01 eV) and 100 removal energies (0.03 eV). Lower structures can still have been missed. A rebuilt layer's shift of levels depends on the structure that its search ended in, which all the methods share. In 76 such layers a second search moved it by a mean 22% (0.24 eV) in r²SCAN+rVV10, and by up to 2 eV, with a change of sign. It moved 78 plain overlayers' shifts by a mean 4%, and seven of those by 0.05 to 0.5 eV.", "lowest_structure_in_r²SCAN+rVV10": "Back bonds broken in the cell: 37. Added atoms that lie beneath a neighbour: 5. Atoms other than H, N, O, S and halogens that lie over 1.2 Å from the starting places that they best match: 10 Cu (up to 2.3 Å; 3 lifted by over 1.5 Å, and at most 2.3). With so many moved, another matching of the atoms could give far fewer broken and new bonds. New bonds among the surface's own atoms: 7 Cu–Cu.", "reaction_energies_eV (negative is downhill)": [{"reaction": "1/2 N₂(g) → N(surface)", "mean_from_the_starting_surface": {"r²SCAN+rVV10": 0.82, "RPBE": 1.34, "rev-vdW-DF2": 0.94}, "methods_on_its_sign": "they agree", "mean_from_4_to_6_in_the_cell": {"r²SCAN+rVV10": 0.43, "RPBE": 0.58, "rev-vdW-DF2": 0.42}}, {"reaction": "N(g) → N(surface)", "mean_from_the_starting_surface": {"r²SCAN+rVV10": -3.97, "RPBE": -3.72, "rev-vdW-DF2": -4.22}, "methods_on_its_sign": "they agree"}, {"reaction": "NH₃(g) → N(surface) + 3/2 H₂(g)", "mean_from_the_starting_surface": {"r²SCAN+rVV10": 1.82, "RPBE": 2.14, "rev-vdW-DF2": 1.78}, "methods_on_its_sign": "they agree"}], "taking_off_an_atom": {"about": "The energy to take one atom of the surface into the gas, alone or with ligands from within 5 Å. PET-MAD-S ranked up to 12 unlike atoms that have enough within that reach, mostly with only their own and the nearest others, and DFT relaxed what the easiest of those left behind. That had no further search, so each value is an upper bound on its reaction's energy in this cell. A lone atom was taken from a modified site. Bonds and moves are net changes, since a like atom can drop into the hole. Only these products were tried.", "from_this_surface": [{"leaves_as": "Cu(g)", "its_unpaired_electrons_in_r²SCAN+rVV10": 1, "energy_eV": {"r²SCAN+rVV10": 4.51, "RPBE": 3.11, "rev-vdW-DF2": 3.84}, "methods_on_the_sign": "they agree", "bonds_cut": {"Cu–Cu": 7, "Cu–N": 2}, "atoms_tried": 7, "largest_move_of_the_rest_Å": 0.32, "doubts": ["Some of these results are doubtful; see the notes after them."], "notes_on_the_results": {"doubts": ["It's magnetic in r²SCAN+rVV10 (0.7 μB over all atoms) but hardly or not at all in RPBE, so that may be r²SCAN's known excess of magnetism."]}}], "from_the_starting_surface": [{"leaves_as": "Cu(g)", "its_unpaired_electrons_in_r²SCAN+rVV10": 1, "energy_eV": {"r²SCAN+rVV10": 5.08, "RPBE": 3.77, "rev-vdW-DF2": 4.41}, "methods_on_the_sign": "they agree", "bonds_cut": {"Cu–Cu": 9}, "atoms_tried": 1, "largest_move_of_the_rest_Å": 0.04}]}, "the_modified_layer": {"about": "All in r²SCAN+rVV10, as means over each group. For the surface's own atoms, two numbers are the values before and after the modification. Bonds are judged by distance. A back bond joins two of the starting surface's atoms, other than H and terminal groups, and counts as broken once it's 25% longer or another atom has gone into it. ICOHP (more negative for a stronger covalent bond, and not a bond energy) and the bond order ICOBI come from our DFT code's own, still provisional projection, and compare only between bonds of the same elements. Bader's charges are left out where their basins are in doubt. Löwdin's depend on the projection, and show only trends.", "added_atoms": [{"atoms": "3 N, bonded to 5 Cu, with at least one of those over 0.6 Å above it", "height_over_those_Å": 0.25, "Bader_charge_e": -1.27, "Löwdin_charge_e": -1.28, "N–Cu": {"length_Å": 1.906, "range_Å": [1.84, 2.03], "ICOHP_eV": -2.88, "ICOBI": 0.39}}, {"atoms": "2 N, bonded to 6 Cu, with at least one of those over 0.6 Å above it", "height_over_those_Å": 0.28, "Bader_charge_e": -1.32, "Löwdin_charge_e": -1.32, "N–Cu": {"length_Å": 1.938, "range_Å": [1.86, 2.01], "ICOHP_eV": -2.45, "ICOBI": 0.29}}, {"atoms": "1 N, bonded to 3 Cu", "height_over_those_Å": 0.65, "Bader_charge_e": -1.06, "Löwdin_charge_e": -1.11, "N–Cu": {"length_Å": 1.797, "ICOHP_eV": -3.94, "ICOBI": 0.61}}], "lowest_and_highest_added_atom_over_the_starting_top_Å": [-0.69, 2.88], "mean_distance_to_the_nearest_like_added_atom_Å": {"N": 3.63}, "the_surface's_atoms": [{"atoms": "6 Cu, bonded to 1 N of the added atoms", "rise_Å": 0.0, "Bader_charge_e": [0.02, 0.18], "change_of_Löwdin_charge_e": 0.16, "back_bonds_an_atom": {"before": 12.0, "kept": 10.3, "broken": 1.7, "new": {"Cu": 0.3}}, "kept_back_bonds": {"to": "Cu", "length_Å": [2.515, 2.541], "ICOHP_eV": [-0.83, -0.76], "ICOBI": [0.102, 0.099]}}, {"atoms": "9 Cu, bonded to 2 N of the added atoms", "rise_Å": 0.28, "Bader_charge_e": [-0.03, 0.5], "change_of_Löwdin_charge_e": 0.45, "back_bonds_an_atom": {"before": 9.0, "kept": 5.2, "broken": 3.8, "new": {"Cu": 1.1}}, "kept_back_bonds": {"to": "Cu", "length_Å": [2.513, 2.616], "ICOHP_eV": [-0.86, -0.53], "ICOBI": [0.123, 0.075]}}, {"atoms": "3 lifted Cu, bonded to 2 N of the added atoms", "rise_Å": 2.23, "Bader_charge_e": [-0.03, 0.58], "change_of_Löwdin_charge_e": 0.52, "size_of_the_Hirshfeld_moment_μB": [0, 0.09], "back_bonds_an_atom": {"before": 9.0, "kept": 2.7, "broken": 6.3}, "kept_back_bonds": {"to": "Cu", "length_Å": [2.517, 2.475], "ICOHP_eV": [-0.92, -0.51], "ICOBI": [0.134, 0.083]}}], "broken_back_bonds_in_the_cell": 37, "the_cell's_net_and_summed_absolute_moments_μB": {"after": [0.77, 0.8]}}, "levels_eV": {"work_function_before_and_after": {"r²SCAN+rVV10": [4.95, 5.01], "RPBE": [4.66, 4.76], "rev-vdW-DF2": [5.06, 5.2]}, "its_change": {"r²SCAN+rVV10": 0.06, "RPBE": 0.1, "rev-vdW-DF2": 0.14}}, "other_structures": {"others_that_r²SCAN+rVV10_relaxed_to_within_0.01_to_0.2_eV_a_cell": 0}, "structure": {"about": "Relaxed in r²SCAN+rVV10, in Cartesian Å, and without its 36 deepest atoms.", "cell": [[8.721, 0.0, 0.0], [-4.36, 7.553, 0.0], [0.0, 0.0, 28.0]], "added": ["N 8.48 0.41 13.07", "N 6.90 3.15 11.27", "N -1.78 6.89 11.15", "N 3.64 4.98 11.15", "N 1.44 2.51 9.50", "N 5.82 0.01 9.50"], "others": ["Cu 1.40 0.01 12.45", "Cu 3.64 6.34 12.45", "Cu 7.66 1.83 12.37", "Cu -1.46 5.02 11.03", "Cu 5.10 3.77 11.03", "Cu 5.16 6.16 10.47", "Cu -0.17 7.19 10.31", "Cu 2.57 3.74 10.31", "Cu 6.30 1.64 10.29", "Cu -0.22 2.91 10.28", "Cu 2.03 0.90 10.25", "Cu 2.56 6.24 10.25", "Cu 5.09 3.78 8.28", "Cu -1.46 5.03 8.28", "Cu 0.73 6.25 8.16", "Cu 2.94 2.48 8.16", "Cu 5.05 1.27 8.16", "Cu 0.73 3.81 8.16", "Cu 0.69 1.22 8.15", "Cu 7.31 0.01 8.15", "Cu 7.25 2.54 8.11", "Cu -1.46 7.50 8.11", "Cu 2.95 5.01 8.11", "Cu 5.09 6.28 8.08"]}, "run_times": ["r²SCAN+rVV10 relaxation of the starting surface in our DFT code, with other functionals' single points (60 atoms): 831 s on 16 vCPUs (AMD EPYC).", "r²SCAN+rVV10 relaxations of a gas in our DFT code, with other functionals' single points, 5 runs (1 to 4 atoms): 29 to 352 s each on 8 vCPUs (AMD EPYC, Intel Xeon).", "relaxations with the treatment undone, on the learned potential PET-MAD-S (1.6): 27 s on 32 vCPUs (Intel Xeon).", "r²SCAN+rVV10 relaxations of the surfaces that products leave behind, in our DFT code, with other functionals' single points, 2 runs (59 to 65 atoms): 465 to 3,028 s each on 32 vCPUs (AMD EPYC, Intel Xeon).", "basin hopping on the learned potentials PET-MAD-XS and PET-MAD-S (1.6), 2 runs (66 atoms): 584 to 864 s each on 16 vCPUs (AMD EPYC).", "random changes to structures, with no calculation: 7 s on 4 vCPUs (Intel Xeon).", "relaxations with a learned potential, and not DFT, 4 runs (66 atoms): 1 to 35 s each on one shared H100.", "r²SCAN+rVV10 relaxations of a coverage's candidates in our DFT code, with other functionals' single points, 2 runs (66 atoms): 1,965 to 8,749 s each on 32 vCPUs (AMD EPYC, Intel Xeon)."]}